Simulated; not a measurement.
{"formula": "Ru2Al3", "space_group": "I4/mmm", "property": "surface energy and work function", "of": {"face": "(1 0 3)", "termination": "Al, with Ru at 0.61 Å beneath it as cut"}, "method": {"name": "r²SCAN on a slab", "program": "dft", "known_error": "In our r²SCAN tests, work functions were 0.2 eV too low on average and up to 0.7 (37 faces of 16 crystals), and five elements' mean surface energies within 21% of measurement; compounds' are untested."}, "notes": ["The surface stress is rough: in our test on one face of a metal, it went from 0.8 to 1.9 N/m with the mesh and the thickness.", "The slab is bare and stoichiometric. A learned potential (PET-OMat) chose its cut and starting positions, from which r²SCAN relaxed it. A reconstruction may have been missed, and no other thickness was tried."], "structure": {"cell": {"a": 3.077, "c": 14.282}, "sites": [["Ru", "4e", 0, 0, 0.3942], ["Al", "2a", 0, 0, 0], ["Al", "4e", 0, 0, 0.1939]], "relaxed_in": "r²SCAN", "starting_structure": "a calculated one from the Materials Project", "slab": {"atoms": 30, "thickness_A": 15.5, "surface_cell": {"a": 3.08, "b": 8.64, "gamma": 100.3}}}, "values": {"surface_energy_J_per_m2": 2.52, "work_function_eV": 4.58, "tensile_surface_stress_averaged_over_directions_N_per_m": 3.1, "outer_atoms_move_out_from_slab_middle_A": {"Al": -0.07}}, "ground_state": {"method": "r²SCAN", "program": "dft", "energy_above_hull_meV_per_atom": 0, "magnetic_order": "none"}, "notes_on_the_results": {"notes": ["The cut breaks 30.6 Ru–Al (2.51 to 2.65 Å), 19.1 Al–Al (2.70 to 3.08 Å) and 11.5 Ru–Ru (3.02 to 3.08 Å) bonds per nm², for the two new faces together."]}, "run_times": {"this_property": ["The learned potential PET-OMat, first guess at the structure, which DFT may not use (5 atoms): 10 s on 4 vCPUs (AMD EPYC).", "The learned potential PET-OMat, screening and relaxations of candidate slabs, 3 runs (at most 112 atoms): from 30 s (1 face) to 80 s (14 faces) on 16 vCPUs (AMD EPYC), summing to 2.4 min.", "r²SCAN relaxation in a fixed cell, 4 runs (cell with vacuum, 4 steps): from 20 s (10 atoms, 144 k-points) to 4.4 min (50 atoms, 36 k-points) on 16 vCPUs, summing to 6.7 min.", "r²SCAN single point, 4 runs: from 18 s (10 atoms, 324 k-points, cell with vacuum) to 2.2 min (5 atoms, 3,168 k-points) on 4 vCPUs (Intel Xeon), summing to 4.2 min.", "r²SCAN single point, 4 runs: from 14 s (10 atoms, 1,584 k-points) to 1.7 min (50 atoms, 72 k-points, cell with vacuum) on 16 vCPUs (AMD EPYC), summing to 3.3 min.", "Together these used 3.6 vCPU-hours.", "These runs were for 4 cuts of its faces together."]}}